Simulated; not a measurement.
{"formula": "Ba2Pt2Al", "space_group": "R-3m", "property": "one free layer's structure and bands, and the energy to peel it off the crystal", "method": {"name": "r²SCAN+rVV10", "program": "dft", "known_error": "In our tests its exfoliation energies lay within the wide scatter of measurements for three crystals and 35% under the one measurement for a fourth, and of gapless layers only graphene has been compared, whose work function it put 0.3 eV too low."}, "notes": ["The layer's values leave out spin–orbit coupling.", "The layer was relaxed with about 14 Å of vacuum between its images, keeping its symmetry, and wasn't tested for distortions or unstable vibrations. Its cell is converged to about 0.3% by its stress, with any steps made between relaxations in fixed cells.", "The space group and the ground state are the bulk crystal's, as are the sizes of the errors in the later notes, though their warnings about the method hold for the layer too."], "caution": "Some of these results are doubtful; see the notes after them.", "values": {"exfoliation_energy_meV_per_Å2": 33.9, "exfoliation_energy_meV_per_atom": 111, "exfoliation_energy_from_a_better_stacking_meV_per_Å2": 35.4, "layer_band_gap_eV": 0.0, "layer_states_at_fermi_level_per_eV_per_atom": 0.84, "layer_work_function_eV": 2.82, "layer_magnetic_order": null, "layer_thickness_between_outermost_nuclei_Å": 5.22, "layer_strain_when_freed_percent": 0.8, "layer_spacing_in_the_crystal_Å": 9.68, "shortest_contact_between_layers_Å": 4.31}, "structure": {"free_layer": {"layer_group_in_its_standard_setting": "p-3m1", "cell": {"a": 4.382, "b": 4.382, "gamma": 120.0}, "columns": ["element", "x", "y", "height_Å"], "atoms": [["Ba", 0.6667, 0.3333, -2.609], ["Ba", 0.3333, 0.6667, 2.609], ["Pt", 0.3333, 0.6667, -0.662], ["Pt", 0.6667, 0.3333, 0.662], ["Al", 0.0, 0.0, 0.0]], "relaxed_in": "r²SCAN+rVV10"}, "bulk_crystal": {"cell": {"a": 4.348, "c": 29.051}, "sites": [["Ba", "6c", 0, 0, 0.4258], ["Pt", "6c", 0, 0, 0.311], ["Al", "3a", 0, 0, 0]], "relaxed_in": "r²SCAN+rVV10", "starting_structure": "a calculated one from the Alexandria database"}}, "ground_state": {"method": "r²SCAN+rVV10", "program": "dft", "energy_above_hull_meV_per_atom": 61, "magnetic_order": "ferromagnetic", "kind_of_order_is_decided_in_this_method": false}, "notes_on_the_results": {"notes": ["Those differ slightly, which adds to the error of any difference between the runs, and can by itself fail a check.", "By an estimate from runs of rigid layers, the crystal would gain 1.6 meV/Å² by sliding its layers to another stacking.", "The crystal's moments died in the free layer, and its values are without them. But its runs passed through a lower state on the way, so it may well be magnetic, and no order is given.", "The shortest contact between the crystal's layers is Ba–Ba, which may be partly a chemical bond, unlike those in the van der Waals crystals of our tests.", "The remaining notes are on the crystal's structure and ground state.", "Another structure of this formula, one built by analogy with a form of Ca₂Pt₂Al, in space group C2/c, lies 29 meV per atom below the crystal.", "The magnetic order is undecided, since no order with opposed spins was tried. DFT often gives a metal weak moments that the real one lacks, so this one's may not be real."]}, "run_times": {"this_property": ["r²SCAN+rVV10 single point, 15 runs (5 atoms, 1,183 k-points, spin-polarised): 16 to 64 s each on 16 vCPUs (AMD EPYC), summing to 11 min.", "r²SCAN+rVV10 single point, 3 runs (5 atoms, 169 k-points, cell with vacuum): from 20 s to 80 s (spin-polarised) on 4 vCPUs (AMD EPYC), summing to 2.5 min.", "r²SCAN+rVV10 relaxation in a fixed cell, 3 runs (5 atoms, 169 k-points, cell with vacuum): from 19 s (3 steps) to 57 s (spin-polarised, 4 steps) on 16 vCPUs (AMD EPYC), summing to 98 s.", "r²SCAN+rVV10 single point with band energies (5 atoms, 169 k-points, bands at 111 k-points, cell with vacuum): 11 s on 16 vCPUs (AMD EPYC).", "Together these used 3.5 vCPU-hours."]}}